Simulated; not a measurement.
{"material": "AlN with In on 8.33% of the cation sites, as a (0001) film at 0% biaxial strain", "wanted": "its permittivity, stiffness and piezoelectric constants", "series": ["AlN with 4 X on cation sites, in a cell of 48 formula units, as a film at 0% strain: the element X changes", "AlN with n In on cation sites, in a cell of 48 formula units, as a film at 0% strain: the number n changes", "AlN with 4 In on cation sites, in a cell of 48 formula units, as a film: the strain changes"], "method": "Plane-wave PAW DFT in our DFT code, at 0 K, in a neutral periodic cell of 48 formula units, Al44In4N48, with a smooth cutoff centred at 570 eV (510 in HSE06). Structures were searched with the learned potential PET-MAD, and relaxed on the forces of r²SCAN+rVV10. The cations are in one fixed quasi-random arrangement. The film is a bulk cell with no surfaces, whose plane is held at this strain from the same composition's stress-free wurtzite phase (positive is tensile). Its height is free. Values in r²SCAN, PBEsol and LDA are each relaxed again in that functional, on its own lattice. Gaps are between the last filled and the first empty level on four k-points that include Γ, after a search for lower electronic states, and HSE06's are on the r²SCAN+rVV10 structures. Optical permittivities and Born charges are by perturbation theory, on k-points that our DFT code refines. The ions' harmonic response, the stiffness and the Berry phases are by finite differences on the k-point (¼, ¼, ¼).", "definitions": "Permittivities are relative and at fixed strain, stiffnesses are at fixed field, and piezoelectric constants are the proper ones. All are those of one domain, with no part from moving walls, hopping defects or a change of phase. Axis 3 is c, from a cation to the anion that it bonds along c, and the tensors are averaged about it. d33f = e33/C33 and e31f = e31 − e33·C13/C33 are a clamped film's, kt² = e33²/(e33² + ε₀·ε33·C33), and the sound speed is the longitudinal one at open circuit. Stiffnesses are the slopes of the stress in the strained state, and C13 is that of σ3. The effective polar frequency is that at which one vibration with all the Born charges' strength would give the ions' part of the permittivity. The shifts are means along axis 3, for a field or a strain along it, and linearity is tested only there. Coordinations are Hoppe's effective ones.", "known_errors": ["Mean errors of r²SCAN+rVV10 against measurements at room temperature, with marks that were set beforehand: undoped wurtzites' stiffness, 5% on 15 values (mark 10%); undoped wurtzites' piezoelectric constants, 17% on 6 values (mark 20%); undoped wurtzites' static permittivity, 8% on 5 values (mark 15%); AlScN's stiffness, 5% on 14 values (mark 10%) and 8% on 6 changes with doping (mark 50%); AlScN's piezoelectric constants e, 10% on 11 values (mark 20%) and 22% on 2 changes with doping (mark 50%); AlScN's piezoelectric constants d, 13% on 7 values (mark 30%); d33 in wurtzite alloys other than AlScN, 57% on 4 values (mark 30%), which misses; their gain in d33, 37% on 6 changes with doping (mark 50%); AlN alloys' coupling, 36% on 7 values (mark 30%) and 65% on 2 changes with doping (mark 50%), which misses; AlN alloys' sound speed, 6% on 5 values (mark 7%) and 20% on 3 changes with doping (mark 50%); AlN alloys' static permittivity, 19% on 8 values (mark 20%); wurtzites' optical permittivity, 12% on 11 values (mark 10%) and 37% on 5 changes with doping (mark 50%), which misses.", "For AlN and its alloys alone, the sizes were off by these amounts: static permittivity −35 to +15% (9 values); constants e −13 to +24% (14 values); constants d −22 to +28% (9 values); coupling −4 to +94% (7 values); stiffness −16 to +14% (19 values); optical permittivity −6 to −3% (3 values).", "Most alloys' measured values are films' or resonators', and laboratories differ by up to about half, so that error may not all be the method's. Strained films, GaN's piezoelectric constants and hosts other than AlN, GaN and ZnO weren't checked against measurements.", "Against denser k-meshes, in three alloys, the semilocal permittivities, stiffnesses and e33 moved by 0.2% at most, and the shears' e by under 2%.", "In 8 polar cells VASP, along our DFT code's patterns of shifts, differed on average by 12.6% in the ions' part of ε33, 1.2% in e33 and 0.3% in C33.", "In 12 nitride alloys, the standard deviation between two or three quasi-random arrangements was 0 to 8% in e33, 1 to 12% in d33f and 0 to 5% in ε33."], "phases": {"wurtzite": {"static_permittivity_33": {"r²SCAN+rVV10": 9.46, "r²SCAN": 9.49, "PBEsol": 10.12, "LDA": 9.83}, "static_permittivity_11": {"r²SCAN+rVV10": 8.07, "r²SCAN": 8.09, "PBEsol": 8.59, "LDA": 8.37}, "optical_permittivity_33": {"r²SCAN+rVV10": 4.58, "r²SCAN": 4.56, "PBEsol": 4.99, "LDA": 4.88}, "optical_permittivity_11": {"r²SCAN+rVV10": 4.38, "r²SCAN": 4.37, "PBEsol": 4.76, "LDA": 4.66}, "e33_C_per_m2": {"r²SCAN+rVV10": 1.44, "r²SCAN": 1.4, "PBEsol": 1.49, "LDA": 1.55}, "e31_C_per_m2": {"r²SCAN+rVV10": -0.6, "r²SCAN": -0.57, "PBEsol": -0.63, "LDA": -0.65}, "e15_C_per_m2": {"r²SCAN+rVV10": -0.34, "r²SCAN": -0.32, "PBEsol": -0.36, "LDA": -0.38}, "d33f_pm_per_V": {"r²SCAN+rVV10": 3.88, "r²SCAN": 3.76, "PBEsol": 4.32, "LDA": 4.27}, "e31f_C_per_m2": {"r²SCAN+rVV10": -1.01, "r²SCAN": -0.97, "PBEsol": -1.08, "LDA": -1.13}, "thickness_coupling_kt2_percent": {"r²SCAN+rVV10": 6.3, "r²SCAN": 5.9, "PBEsol": 6.7, "LDA": 7.1}, "C33_GPa": {"r²SCAN+rVV10": 372, "r²SCAN": 371, "PBEsol": 345, "LDA": 362}, "C11_GPa": {"r²SCAN+rVV10": 386, "r²SCAN": 384, "PBEsol": 358, "LDA": 376}, "C12_GPa": {"r²SCAN+rVV10": 138, "r²SCAN": 135, "PBEsol": 133, "LDA": 140}, "C13_GPa": {"r²SCAN+rVV10": 107, "r²SCAN": 105, "PBEsol": 105, "LDA": 111}, "C44_GPa": {"r²SCAN+rVV10": 113, "r²SCAN": 114, "PBEsol": 103, "LDA": 107}, "sound_speed_along_c_km_per_s": {"r²SCAN+rVV10": 10.31, "r²SCAN": 10.3, "PBEsol": 9.99, "LDA": 10.14}, "gap_eV": {"r²SCAN+rVV10": 4.01, "r²SCAN": 4.02, "PBEsol": 3.36, "LDA": 3.6, "HSE06": 4.79}, "lattice_constants_A": {"r²SCAN+rVV10": [3.138, 5.036], "r²SCAN": [3.142, 5.043], "PBEsol": [3.146, 5.048], "LDA": [3.121, 5.008]}, "what_explains_them_in_r²SCAN+rVV10": {"c_over_a": 1.605, "mean_u": 0.3812, "least_and_most_buckling_of_a_column_A": [0.49, 0.65], "volume_per_cation_site_A3": 21.48, "density_g_per_cm3": 3.735, "by_element": {"Al": {"coordination": 4.0, "bond_A": 1.895, "bader_charge_e": 2.5, "born_charge_11_33_e": [2.54, 2.69], "shift_against_N_pm_per_MV_per_cm": 0.21, "shift_against_N_pm_per_percent_of_strain": 0.88}, "In": {"coordination": 4.0, "bond_A": 2.106, "bader_charge_e": 1.55, "born_charge_11_33_e": [2.61, 2.82], "shift_against_N_pm_per_MV_per_cm": 0.27, "shift_against_N_pm_per_percent_of_strain": 1.73}, "N": {"coordination": 3.9, "bond_A": 1.903, "bader_charge_e": -2.42, "born_charge_11_33_e": [-2.55, -2.7]}}, "mean_stress_in_the_plane_GPa": 0.0, "effective_polar_frequency_11_33_per_cm": [655, 602], "ions'_part_of_the_permittivity_33": {"linear": 4.89, "between fields of ±1 MV/cm": 4.89}, "with_the_ions_clamped": {"e33_C_per_m2": -0.48, "C33_GPa": 462}, "ions'_part_of_e33_C_per_m2": {"linear": 1.92, "between strains of ±0.5%": 1.92}}}}, "changes": {"from": "AlN with In on 8.33% of the cation sites, stress-free", "the wurtzite phase's static permittivity along c": {"r²SCAN+rVV10": 0.0, "r²SCAN": -0.01, "PBEsol": 0.0, "LDA": 0.0, "methods_agree_on_the_sign": "too close to tell"}, "the wurtzite phase's e33, in C/m²": {"r²SCAN+rVV10": 0.0, "r²SCAN": 0.01, "PBEsol": 0.0, "LDA": 0.0, "methods_agree_on_the_sign": "too close to tell"}, "the wurtzite phase's d33 with its plane clamped, in pm/V": {"r²SCAN+rVV10": 0.01, "r²SCAN": 0.01, "PBEsol": 0.0, "LDA": 0.0, "methods_agree_on_the_sign": "too close to tell"}, "the wurtzite phase's thickness coupling kt², in %": {"r²SCAN+rVV10": 0.1, "r²SCAN": 0.0, "PBEsol": 0.0, "LDA": 0.0, "methods_agree_on_the_sign": "too close to tell"}, "the wurtzite phase's C33, in GPa": {"r²SCAN+rVV10": 0, "r²SCAN": 0, "PBEsol": 0, "LDA": 0, "methods_agree_on_the_sign": "too close to tell"}}, "r²SCAN+rVV10_structure_of_the_wurtzite_phase": {"cell_A": [[9.415, 0.0, 0.0], [0.0, 10.871, 0.0], [0.0, 0.0, 10.072]], "fractional_positions": {"Al": "0.9989 0.0016 0.9998; 0.1653 0.2501 0.9997; 0.0010 0.1666 0.2497; 0.1619 0.4158 0.2464; 0.9957 0.9997 0.4996; 0.1619 0.2511 0.4996; 0.9999 0.1668 0.7492; 0.1612 0.4167 0.7548; 0.9984 0.5006 0.9998; 0.1647 0.7497 0.0006; 0.0023 0.6669 0.2497; 0.1626 0.9161 0.2453; 0.9951 0.4990 0.5001; 0.1616 0.7519 0.4995; 0.0010 0.6659 0.7494; 0.1626 0.9162 0.7551; 0.3326 0.0002 0.0002; 0.5007 0.2470 0.0050; 0.3307 0.1693 0.2465; 0.5028 0.4114 0.2464; 0.5047 0.2466 0.4951; 0.3313 0.1644 0.7541; 0.3308 0.5015 0.0057; 0.4983 0.7514 0.9962; 0.3299 0.6724 0.2473; 0.5005 0.9194 0.2456; 0.5029 0.7526 0.5052; 0.3290 0.6722 0.7544; 0.5017 0.9170 0.7549; 0.6683 0.0003 0.9995; 0.8338 0.2493 0.9994; 0.6690 0.1645 0.2494; 0.8363 0.4121 0.2500; 0.6721 0.9982 0.4994; 0.8336 0.2487 0.4990; 0.6684 0.1619 0.7490; 0.8375 0.4154 0.7505; 0.6697 0.4982 0.0013; 0.8368 0.7520 0.9961; 0.8369 0.9198 0.2491; 0.6747 0.4984 0.5020; 0.8359 0.7510 0.5046; 0.6702 0.6693 0.7501; 0.8352 0.9175 0.7502", "In": "0.3324 0.0000 0.4989; 0.5006 0.4136 0.7531; 0.3316 0.5015 0.4933; 0.6670 0.6683 0.2503", "N": "0.0001 0.0034 0.1880; 0.1647 0.2506 0.1874; 0.9989 0.1646 0.4404; 0.1468 0.4099 0.4324; 0.0003 0.0011 0.6900; 0.1671 0.2507 0.6911; 0.9999 0.1670 0.9384; 0.1653 0.4168 0.9443; 0.9976 0.5012 0.1884; 0.1644 0.7499 0.1880; 0.9982 0.6644 0.4407; 0.1477 0.9109 0.4322; 0.9998 0.4996 0.6901; 0.1643 0.7530 0.6899; 0.0008 0.6657 0.9380; 0.1645 0.9164 0.9440; 0.3310 0.0018 0.1921; 0.5010 0.2448 0.1919; 0.3313 0.1844 0.4329; 0.5194 0.4099 0.4362; 0.3312 0.9972 0.7100; 0.4995 0.2307 0.6828; 0.3331 0.1680 0.9431; 0.4987 0.4157 0.9627; 0.3327 0.5012 0.1976; 0.4850 0.7589 0.1810; 0.3338 0.6877 0.4345; 0.5180 0.9106 0.4331; 0.3159 0.5094 0.7025; 0.4990 0.7508 0.6953; 0.3314 0.6675 0.9426; 0.5013 0.9184 0.9425; 0.6690 0.9996 0.1881; 0.8351 0.2474 0.1894; 0.6702 0.1628 0.4387; 0.8344 0.4140 0.4392; 0.6682 0.9967 0.6898; 0.8327 0.2491 0.6896; 0.6667 0.1668 0.9393; 0.8343 0.4152 0.9391; 0.6705 0.4845 0.1863; 0.8505 0.7593 0.1830; 0.6684 0.6660 0.4605; 0.8342 0.9148 0.4395; 0.6833 0.5065 0.6886; 0.8369 0.7524 0.6935; 0.6676 0.6664 0.9422; 0.8339 0.9184 0.9385"}}, "run_times": ["one phase's search with PET-MAD, and its r²SCAN+rVV10 relaxations in our DFT code (96 atoms): 124 s on 4 vCPUs (AMD EPYC).", "one phase's search with PET-MAD, and its r²SCAN+rVV10 relaxations in our DFT code (96 atoms): 125 s on 8 vCPUs (AMD EPYC).", "one phase's r²SCAN+rVV10 relaxations in our DFT code as a clamped film, with starts and steps from PET-MAD (96 atoms): 114 s on 8 vCPUs (AMD EPYC).", "r²SCAN+rVV10 relaxations and responses to fields and strains, for 1 phase, in our DFT code (96 atoms): 48 s on one H200.", "the phases relaxed again in r²SCAN, in our DFT code, with steps from PET-MAD (96 atoms): 97 s on 8 vCPUs (AMD EPYC).", "r²SCAN relaxations and responses to fields and strains, for 1 phase, in our DFT code (96 atoms): 29 s on one H200.", "the phases relaxed again in PBEsol, in our DFT code, with steps from PET-MAD (96 atoms): 60 s on 8 vCPUs (AMD EPYC).", "PBEsol relaxations and responses to fields and strains, for 1 phase, in our DFT code (96 atoms): 27 s on one H200.", "the phases relaxed again in LDA, in our DFT code, with steps from PET-MAD (96 atoms): 64 s on 8 vCPUs (AMD EPYC).", "LDA relaxations and responses to fields and strains, for 1 phase, in our DFT code (96 atoms): 25 s on one H200.", "HSE06 single points in our DFT code, with a search for lower electronic states (96 atoms): 9 s on one H200."]}